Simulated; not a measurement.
{"formula": "KLiYF5", "space_group": "P2_1/c", "property": "infrared spectrum", "method": {"name": "r²SCAN, from the harmonic vibrations at Γ and the Born charges", "program": "dft", "known_error": "In our tests of r²SCAN on 200 measured infrared and Raman lines of 41 crystals, half of the frequencies were within 1.6% and nine in ten within 7%, soft ones worst, but no intensity was compared with a measurement."}, "notes": ["By symmetry, the optical modes are 24Ag + 24Bg, seen in Raman spectra alone; and 23Au + 22Bu, seen in infrared spectra alone.", "Only a few kinds of bond are examined in naming a mode's motion, so it may also stretch others.", "The lines are at their harmonic, transverse frequencies. Stability away from Γ wasn't calculated. Intensities are areas, averaged over directions and for a mole of the formula as it's written. A relative one has the largest as 100, and is null where symmetry forbids the line. Brackets give the direction of the field that is absorbed. Only the main shares of the kinetic energy are given.", "The remaining notes are on the crystal's structure and ground state.", "The gap of a halide in r²SCAN is typically 25 to 35% too narrow, by our tests."], "structure": {"cell": {"a": 6.447, "b": 11.697, "c": 6.269, "beta": 113.58}, "sites": [["K", "4e", 0.0551, 0.1508, 0.0408], ["Li", "4e", 0.4394, 0.745, 0.5391], ["Y", "4e", 0.3176, 0.5026, 0.18], ["F", "4e", 0.044, 0.5095, 0.8249], ["F", "4e", 0.276, 0.6966, 0.2218], ["F", "4e", 0.2908, 0.175, 0.7834], ["F", "4e", 0.3345, 0.5331, 0.549], ["F", "4e", 0.4619, 0.1058, 0.4627]], "relaxed_in": "r²SCAN", "starting_structure": "a measured one from the Crystallography Open Database"}, "values": {"infrared_active_lines": 45, "strongest_line_cm-1": 340, "its_intensity_km_per_mol": 338, "total_intensity_km_per_mol": 2060, "highest_polar_longitudinal_frequency_cm-1": 576, "lines": [{"frequency_cm-1": 56, "symmetry": "Au (∥ b)", "relative_intensity": 0, "raman_active": false, "kinetic_energy": "Y 48%, F 36%, K 15%"}, {"frequency_cm-1": 66, "symmetry": "Au (∥ b)", "relative_intensity": 0, "raman_active": false, "kinetic_energy": "Y 58%, F 36%"}, {"frequency_cm-1": 81, "symmetry": "Ag", "relative_intensity": null, "raman_active": true, "kinetic_energy": "K 52%, F 41%"}, {"frequency_cm-1": 96, "symmetry": "Bu (⊥ b)", "relative_intensity": 0, "raman_active": false, "kinetic_energy": "F 54%, Y 39%"}, {"frequency_cm-1": 97, "symmetry": "Bg", "relative_intensity": null, "raman_active": true, "kinetic_energy": "F 58%, K 36%"}, {"frequency_cm-1": 101, "symmetry": "Au (∥ b)", "relative_intensity": 4, "raman_active": false, "kinetic_energy": "F 51%, K 41%"}, {"frequency_cm-1": 109, "symmetry": "Ag", "relative_intensity": null, "raman_active": true, "kinetic_energy": "F 80%"}, {"frequency_cm-1": 113, "symmetry": "Bg", "relative_intensity": null, "raman_active": true, "kinetic_energy": "F 67%, K 30%"}, {"frequency_cm-1": 115, "symmetry": "Bu (⊥ b)", "relative_intensity": 0, "raman_active": false, "kinetic_energy": "K 57%, F 40%"}, {"frequency_cm-1": 115, "symmetry": "Ag", "relative_intensity": null, "raman_active": true, "kinetic_energy": "K 64%, F 26%"}, {"frequency_cm-1": 117, "symmetry": "Bu (⊥ b)", "relative_intensity": 4, "raman_active": false, "kinetic_energy": "K 56%, F 26%"}, {"frequency_cm-1": 117, "symmetry": "Bg", "relative_intensity": null, "raman_active": true, "kinetic_energy": "F 44%, K 40%"}, {"frequency_cm-1": 127, "symmetry": "Au (∥ b)", "relative_intensity": 0, "raman_active": false, "kinetic_energy": "K 60%, F 30%"}, {"frequency_cm-1": 130, "symmetry": "Bg", "relative_intensity": null, "raman_active": true, "kinetic_energy": "K 58%, F 28%"}, {"frequency_cm-1": 135, "symmetry": "Ag", "relative_intensity": null, "raman_active": true, "kinetic_energy": "F 56%, K 31%"}, {"frequency_cm-1": 139, "symmetry": "Ag", "relative_intensity": null, "raman_active": true, "kinetic_energy": "F 64%, Y 20%"}, {"frequency_cm-1": 145, "symmetry": "Bg", "relative_intensity": null, "raman_active": true, "kinetic_energy": "K 40%, F 30%, Y 29%"}, {"frequency_cm-1": 146, "symmetry": "Au (∥ b)", "relative_intensity": 12, "raman_active": false, "kinetic_energy": "K 62%, F 35%"}, {"frequency_cm-1": 147, "symmetry": "Bu (⊥ b)", "relative_intensity": 8, "raman_active": false, "kinetic_energy": "K 49%, F 37%"}, {"frequency_cm-1": 148, "symmetry": "Au (∥ b)", "relative_intensity": 1, "raman_active": false, "kinetic_energy": "F 62%, K 31%"}, {"frequency_cm-1": 160, "symmetry": "Ag", "relative_intensity": null, "raman_active": true, "kinetic_energy": "F 70%"}, {"frequency_cm-1": 161, "symmetry": "Bu (⊥ b)", "relative_intensity": 15, "raman_active": false, "kinetic_energy": "F 57%, K 30%"}, {"frequency_cm-1": 162, "symmetry": "Ag", "relative_intensity": null, "raman_active": true, "kinetic_energy": "K 51%, F 31%, Y 15%"}, {"frequency_cm-1": 163, "symmetry": "Bg", "relative_intensity": null, "raman_active": true, "kinetic_energy": "F 50%, K 25%, Y 23%"}, {"frequency_cm-1": 163, "symmetry": "Bu (⊥ b)", "relative_intensity": 16, "raman_active": false, "kinetic_energy": "F 69%"}, {"frequency_cm-1": 169, "symmetry": "Au (∥ b)", "relative_intensity": 0, "raman_active": false, "kinetic_energy": "F 76%"}, {"frequency_cm-1": 172, "symmetry": "Bu (⊥ b)", "relative_intensity": 1, "raman_active": false, "kinetic_energy": "F 48%, Y 21%, K 20%"}, {"frequency_cm-1": 179, "symmetry": "Ag", "relative_intensity": null, "raman_active": true, "kinetic_energy": "K 40%, F 37%, Y 21%"}, {"frequency_cm-1": 186, "symmetry": "Bg", "relative_intensity": null, "raman_active": true, "kinetic_energy": "F 71%, Y 21%"}, {"frequency_cm-1": 186, "symmetry": "Ag", "relative_intensity": null, "raman_active": true, "kinetic_energy": "F 50%, Y 32%"}, {"frequency_cm-1": 190, "symmetry": "Bg", "relative_intensity": null, "raman_active": true, "kinetic_energy": "F 59%, Y 20%, K 20%"}, {"frequency_cm-1": 190, "symmetry": "Au (∥ b)", "relative_intensity": 3, "raman_active": false, "kinetic_energy": "F 64%, K 31%"}, {"frequency_cm-1": 191, "symmetry": "Bu (⊥ b)", "relative_intensity": 17, "raman_active": false, "kinetic_energy": "F 86%"}, {"frequency_cm-1": 195, "symmetry": "Ag", "relative_intensity": null, "raman_active": true, "kinetic_energy": "F 82%"}, {"frequency_cm-1": 196, "symmetry": "Bg", "relative_intensity": null, "raman_active": true, "kinetic_energy": "F 67%, K 20%"}, {"frequency_cm-1": 197, "symmetry": "Bu (⊥ b)", "relative_intensity": 9, "raman_active": false, "kinetic_energy": "F 69%, K 20%"}, {"frequency_cm-1": 206, "symmetry": "Ag", "relative_intensity": null, "raman_active": true, "kinetic_energy": "Y 63%, F 28%"}, {"frequency_cm-1": 211, "symmetry": "Bg", "relative_intensity": null, "raman_active": true, "kinetic_energy": "F 60%, Y 32%"}, {"frequency_cm-1": 214, "symmetry": "Au (∥ b)", "relative_intensity": 7, "raman_active": false, "kinetic_energy": "F 93%"}, {"frequency_cm-1": 220, "symmetry": "Au (∥ b)", "relative_intensity": 3, "raman_active": false, "kinetic_energy": "F 72%, K 15%"}, {"frequency_cm-1": 222, "symmetry": "Ag", "relative_intensity": null, "raman_active": true, "kinetic_energy": "F 59%, Y 37%"}, {"frequency_cm-1": 225, "symmetry": "Bg", "relative_intensity": null, "raman_active": true, "kinetic_energy": "F 56%, Y 39%"}, {"frequency_cm-1": 235, "symmetry": "Au (∥ b)", "relative_intensity": 5, "raman_active": false, "kinetic_energy": "F 84%"}, {"frequency_cm-1": 241, "symmetry": "Bg", "relative_intensity": null, "raman_active": true, "kinetic_energy": "F 57%, Y 27%"}, {"frequency_cm-1": 260, "symmetry": "Bu (⊥ b)", "relative_intensity": 4, "raman_active": false, "kinetic_energy": "F 94%"}, {"frequency_cm-1": 263, "symmetry": "Bu (⊥ b)", "relative_intensity": 9, "raman_active": false, "kinetic_energy": "F 93%"}, {"frequency_cm-1": 264, "symmetry": "Au (∥ b)", "relative_intensity": 7, "raman_active": false, "kinetic_energy": "F 85%"}, {"frequency_cm-1": 268, "symmetry": "Bu (⊥ b)", "relative_intensity": 43, "raman_active": false, "kinetic_energy": "F 74%, Y 23%"}, {"frequency_cm-1": 276, "symmetry": "Bg", "relative_intensity": null, "raman_active": true, "kinetic_energy": "F 77%"}, {"frequency_cm-1": 278, "symmetry": "Ag", "relative_intensity": null, "raman_active": true, "kinetic_energy": "F 94%"}, {"frequency_cm-1": 278, "symmetry": "Au (∥ b)", "relative_intensity": 21, "raman_active": false, "kinetic_energy": "F 82%"}, {"frequency_cm-1": 280, "symmetry": "Ag", "relative_intensity": null, "raman_active": true, "kinetic_energy": "F 82%, Y 16%"}, {"frequency_cm-1": 284, "symmetry": "Bg", "relative_intensity": null, "raman_active": true, "kinetic_energy": "F 86%"}, {"frequency_cm-1": 285, "symmetry": "Bu (⊥ b)", "relative_intensity": 19, "raman_active": false, "kinetic_energy": "F 87%"}, {"frequency_cm-1": 288, "symmetry": "Au (∥ b)", "relative_intensity": 9, "raman_active": false, "kinetic_energy": "F 69%, Y 30%"}, {"frequency_cm-1": 294, "symmetry": "Bu (⊥ b)", "relative_intensity": 10, "raman_active": false, "kinetic_energy": "F 91%"}, {"frequency_cm-1": 297, "symmetry": "Au (∥ b)", "relative_intensity": 5, "raman_active": false, "kinetic_energy": "F 94%"}, {"frequency_cm-1": 301, "symmetry": "Bu (⊥ b)", "relative_intensity": 22, "raman_active": false, "kinetic_energy": "F 73%"}, {"frequency_cm-1": 305, "symmetry": "Bg", "relative_intensity": null, "raman_active": true, "kinetic_energy": "F 78%"}, {"frequency_cm-1": 313, "symmetry": "Ag", "relative_intensity": null, "raman_active": true, "kinetic_energy": "F 84%"}, {"frequency_cm-1": 314, "symmetry": "Au (∥ b)", "relative_intensity": 43, "raman_active": false, "kinetic_energy": "F 79%, Y 20%"}, {"frequency_cm-1": 327, "symmetry": "Ag", "relative_intensity": null, "raman_active": true, "kinetic_energy": "F 67%, Li 23%"}, {"frequency_cm-1": 333, "symmetry": "Bg", "relative_intensity": null, "raman_active": true, "kinetic_energy": "F 94%"}, {"frequency_cm-1": 333, "symmetry": "Ag", "relative_intensity": null, "raman_active": true, "kinetic_energy": "F 91%"}, {"frequency_cm-1": 336, "symmetry": "Au (∥ b)", "relative_intensity": 0, "raman_active": false, "kinetic_energy": "F 84%"}, {"frequency_cm-1": 340, "symmetry": "Bu (⊥ b)", "relative_intensity": 100, "raman_active": false, "kinetic_energy": "F 80%"}, {"frequency_cm-1": 340, "symmetry": "Bg", "relative_intensity": null, "raman_active": true, "kinetic_energy": "F 92%"}, {"frequency_cm-1": 343, "symmetry": "Bu (⊥ b)", "relative_intensity": 37, "raman_active": false, "kinetic_energy": "F 68%, Li 27%"}, {"frequency_cm-1": 349, "symmetry": "Ag", "relative_intensity": null, "raman_active": true, "kinetic_energy": "F 84%"}, {"frequency_cm-1": 351, "symmetry": "Bg", "relative_intensity": null, "raman_active": true, "kinetic_energy": "F 87%"}, {"frequency_cm-1": 352, "symmetry": "Au (∥ b)", "relative_intensity": 1, "raman_active": false, "kinetic_energy": "F 86%"}, {"frequency_cm-1": 360, "symmetry": "Bu (⊥ b)", "relative_intensity": 31, "raman_active": false, "kinetic_energy": "F 69%, Li 28%", "motion": "stretches Li–F"}, {"frequency_cm-1": 363, "symmetry": "Ag", "relative_intensity": null, "raman_active": true, "kinetic_energy": "F 56%, Li 38%", "motion": "stretches Li–F"}, {"frequency_cm-1": 367, "symmetry": "Au (∥ b)", "relative_intensity": 26, "raman_active": false, "kinetic_energy": "F 89%"}, {"frequency_cm-1": 371, "symmetry": "Ag", "relative_intensity": null, "raman_active": true, "kinetic_energy": "F 83%"}, {"frequency_cm-1": 371, "symmetry": "Bg", "relative_intensity": null, "raman_active": true, "kinetic_energy": "F 85%"}, {"frequency_cm-1": 399, "symmetry": "Bg", "relative_intensity": null, "raman_active": true, "kinetic_energy": "F 66%, Li 27%"}, {"frequency_cm-1": 402, "symmetry": "Ag", "relative_intensity": null, "raman_active": true, "kinetic_energy": "F 81%"}, {"frequency_cm-1": 412, "symmetry": "Au (∥ b)", "relative_intensity": 3, "raman_active": false, "kinetic_energy": "Li 61%, F 39%", "motion": "stretches Li–F"}, {"frequency_cm-1": 430, "symmetry": "Bg", "relative_intensity": null, "raman_active": true, "kinetic_energy": "F 93%"}, {"frequency_cm-1": 431, "symmetry": "Bu (⊥ b)", "relative_intensity": 2, "raman_active": false, "kinetic_energy": "F 68%, Y 22%"}, {"frequency_cm-1": 435, "symmetry": "Ag", "relative_intensity": null, "raman_active": true, "kinetic_energy": "F 94%"}, {"frequency_cm-1": 439, "symmetry": "Bu (⊥ b)", "relative_intensity": 15, "raman_active": false, "kinetic_energy": "F 51%, Li 49%", "motion": "stretches Li–F"}, {"frequency_cm-1": 440, "symmetry": "Bg", "relative_intensity": null, "raman_active": true, "kinetic_energy": "F 52%, Li 46%", "motion": "stretches Li–F"}, {"frequency_cm-1": 448, "symmetry": "Au (∥ b)", "relative_intensity": 10, "raman_active": false, "kinetic_energy": "F 60%, Li 40%", "motion": "stretches Li–F"}, {"frequency_cm-1": 466, "symmetry": "Bu (⊥ b)", "relative_intensity": 0, "raman_active": false, "kinetic_energy": "F 51%, Li 41%", "motion": "stretches Li–F"}, {"frequency_cm-1": 476, "symmetry": "Ag", "relative_intensity": null, "raman_active": true, "kinetic_energy": "Li 51%, F 48%", "motion": "stretches Li–F"}, {"frequency_cm-1": 481, "symmetry": "Bg", "relative_intensity": null, "raman_active": true, "kinetic_energy": "Li 87%", "motion": "stretches Li–F"}, {"frequency_cm-1": 485, "symmetry": "Au (∥ b)", "relative_intensity": 20, "raman_active": false, "kinetic_energy": "Li 72%, F 25%", "motion": "stretches Li–F"}, {"frequency_cm-1": 503, "symmetry": "Au (∥ b)", "relative_intensity": 25, "raman_active": false, "kinetic_energy": "Li 72%, F 27%", "motion": "stretches Li–F"}, {"frequency_cm-1": 506, "symmetry": "Ag", "relative_intensity": null, "raman_active": true, "kinetic_energy": "Li 86%", "motion": "stretches Li–F"}, {"frequency_cm-1": 517, "symmetry": "Bu (⊥ b)", "relative_intensity": 40, "raman_active": false, "kinetic_energy": "Li 67%, F 31%", "motion": "stretches Li–F"}, {"frequency_cm-1": 569, "symmetry": "Bg", "relative_intensity": null, "raman_active": true, "kinetic_energy": "Li 68%, F 31%", "motion": "stretches Li–F"}]}, "ground_state": {"method": "r²SCAN", "program": "dft", "energy_above_hull_meV_per_atom": 0, "magnetic_order": "none"}, "notes_on_the_results": {"notes": ["The Born charges, as means over directions and each element's atoms, are 1.19 for K, 1.04 for Li, 3.50 for Y and −1.15 for F. A line's dipole needn't follow from the mean Born charges, since their principal values run from −1.68 to −0.75 for F."]}, "run_times": {"this_property": ["r²SCAN DFPT Γ-point phonons, permittivity and Born charges with their ground state (32 atoms, 24 k-points, further k-points of its own for the field's response): 87 s on 16 vCPUs (AMD EPYC)."]}}